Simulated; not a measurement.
{"material": "amorphous Sb₄₀Se₃₇Te₂₃", "family": "infrared chalcogenide glasses", "design": {"base": "Sb", "second": "Te", "second_percent": 23, "third": "Se", "third_percent": 37, "fourth": null, "fourth_percent": 0}, "nominal_atomic_percent": {"Sb": 40.0, "Se": 37.0, "Te": 23.0}, "method": "One cell of this glass, which learned potentials quenched from the melt and DFT then relaxed. One cell's values scatter about the glass's. The melts were cooled under a load, which was chosen to bring six trial glasses near their measured densities. So fast a quench leaves more disorder than a real glass has, and the composition may really crystallise or unmix. The cells were relaxed in r²SCAN+rVV10 at one k-point, without spin, first by VASP and then more tightly by our DFT code, which moved this cell's atoms by up to 0.83 Å. The density, the neighbours, the spectrum and HSE06's levels are our DFT code's, of the cells as it left them. The moduli, the formation energy and any dielectric constant are VASP's, of the cells as VASP had left them. A cell counts as relaxed if no force is over 0.15 eV/Å. A learned potential proposes how the ions follow a strain or a field, and directions in which it slides are pinned. That can leave one cell's modulus a fifth too high. The moduli are Voigt's averages, an upper bound. Neighbours are counted within 0.4 Å of the sum of their covalent radii but not across four-membered rings, and their means are over the atoms. The mean bond length averages each kind of bond's median. The formation energy is from the elements' crystals and molecules, whose runs had their own cutoff and k-meshes, with no correction. The electrons' responses are plain r²SCAN's. The spectrum is our DFT code's, of independent electrons on a 2×2×2 mesh, with the empty bands raised by HSE06's shift. Tauc's line is fitted where α is 100,000 to 400,000 per cm. The index is at 1550 nm, from that spectrum alone. The index leaves out the defects' absorption, below the Tauc gap or under 0.25 eV in r²SCAN. From that cut up to the foot of the range of Tauc's fit, or to 0.2 eV above the cut if that is higher, ε₂ is capped by a curve of Tauc's form, (1 − cut/E)², which is scaled to meet the spectrum there, so that ε₂ falls to zero with no step. That shape is a choice. The cut, and the share of ε₂ that the cap keeps, are the whole glass's. A nearly gapless cell's index can be a fifth from the others'. In plain r²SCAN this cell's gap is 0.67 eV at Γ, but 0.62 eV on the spectrum's mesh, so a gap at Γ overstates its band gap.", "check_against_measurements": {"summary": "Against measurements on chalcogenide films and glasses, this method's mean error, and its root-mean-square error in a change, were: density 3% low and 4% (32 cases, and 1 with no value); Young's modulus 14% low and 20% (32 cases); index 7% high and 11% (18 cases); dielectric constant κ 4% high and 24% (8 cases, and 2 with no value); Tauc gap 22% low and 29% (27 cases). Over amorphous materials of all sorts, they were 1% high and 2% for 50 bond lengths, and 1% high and 13% for 53 coordination numbers. Between like materials the Tauc gap did no better than predicting no change. There were too few cases to judge dielectric constant κ. No formation energy or thermal conductivity was compared. The check didn't have the cap on the spectrum, or our DFT code's relaxation, spectra and levels, so the errors with those are untested.", "properties": {"density": {"bar": "met", "least_change_taken_as_resolved": "10%"}, "Young's modulus": {"bar": "missed, with an error in a change of 20%, against a bar of 13% and 44% for predicting no change", "least_change_taken_as_resolved": "22%"}, "refractive index": {"bar": "missed, with an error in a change of 11%, against a bar of 3.5% and 22% for predicting no change", "least_change_taken_as_resolved": "13%"}, "mean bond length": {"bar": "missed, with an error in a change of 2.7% among films, against a bar of 2% and 22% for predicting no change", "least_change_taken_as_resolved": "4%"}, "mean coordination number": {"bar": "missed, with an error in a change of 13% (15% among films), against a bar of 10% and 69% for predicting no change", "least_change_taken_as_resolved": "17%"}}, "failed": {"Tauc gap, between like materials": "an error in a change of 29%, against a bar of 9% and 24% for predicting no change"}}, "atoms_in_the_cell": {"Sb": 40, "Se": 37, "Te": 23}, "density_g_per_cm3": 5.511, "youngs_modulus_gpa": null, "mean_coordination": 2.64, "mean_bond_length_angstrom": 2.733, "formation_energy_ev_per_atom": -0.113, "static_dielectric_constant": 35.785, "refractive_index": 3.782, "tauc_gap_ev": 1.175, "bulk_modulus_gpa": null, "shear_modulus_gpa": null, "electronic_dielectric_constant": 13.843, "hse06_gap_between_levels_at_gamma_ev": 0.918, "failures": [], "structure_from_the_learned_potential": {"cubic_cell_side_angstrom": 14.66, "positions_angstrom": {"Sb": [[12.723, 2.53, 3.034], [4.036, 1.752, 4.14], [2.625, 6.813, 0.156], [13.687, 2.916, 13.565], [0.38, 12.421, 5.006], [5.925, 4.823, 8.27], [1.491, 1.898, 6.806], [10.439, 7.981, 2.829], [13.809, 10.022, 8.476], [8.905, 0.742, 8.481], [13.869, 8.155, 2.022], [3.465, 0.508, 9.934], [9.021, 4.359, 6.136], [2.771, 8.662, 6.44], [5.84, 4.534, 14.13], [9.821, 9.012, 6.8], [13.687, 11.66, 0.658], [6.724, 12.307, 5.958], [12.525, 13.824, 4.847], [3.335, 13.207, 13.286], [7.04, 6.606, 11.382], [5.235, 9.833, 8.782], [7.839, 1.246, 3.968], [6.818, 13.568, 9.718], [2.916, 11.951, 8.207], [11.255, 8.707, 12.613], [1.595, 4.789, 10.014], [6.356, 13.131, 0.578], [4.302, 1.655, 1.269], [10.458, 4.315, 9.82], [10.625, 11.946, 9.615], [1.165, 4.578, 2.488], [10.126, 12.692, 1.933], [2.991, 12.618, 2.501], [9.679, 5.787, 14.408], [14.191, 6.199, 6.908], [7.567, 10.441, 12.592], [14.642, 14.26, 11.378], [10.773, 1.132, 12.144], [6.928, 9.387, 3.714]], "Se": [[11.434, 6.067, 12.533], [12.911, 10.656, 2.896], [11.324, 14.442, 9.302], [8.827, 2.599, 10.955], [5.115, 7.384, 9.796], [2.029, 6.078, 7.779], [9.531, 8.474, 14.525], [9.235, 10.367, 4.574], [0.135, 5.916, 0.379], [5.725, 0.874, 11.076], [7.632, 11.02, 8.083], [9.709, 3.025, 3.927], [11.265, 5.711, 1.777], [1.765, 14.441, 4.088], [7.949, 7.173, 2.797], [13.759, 4.92, 3.976], [2.536, 7.501, 12.374], [5.383, 13.655, 2.977], [3.489, 2.615, 8.432], [13.403, 0.264, 13.59], [10.868, 3.111, 7.51], [2.109, 9.573, 9.076], [13.838, 9.181, 14.281], [2.501, 3.639, 5.105], [3.46, 11.145, 5.778], [12.58, 2.626, 11.014], [1.244, 12.103, 12.186], [13.365, 1.575, 5.391], [12.553, 14.308, 2.298], [2.078, 14.233, 0.669], [11.666, 11.015, 7.118], [0.293, 2.276, 1.588], [7.837, 11.156, 1.253], [8.308, 5.837, 8.762], [4.264, 11.248, 0.135], [3.357, 3.779, 14.627], [12.818, 11.294, 10.82]], "Te": [[3.454, 7.635, 3.636], [8.672, 0.405, 1.282], [1.937, 1.569, 12.086], [11.238, 6.992, 5.394], [5.793, 7.36, 14.046], [0.054, 8.854, 5.678], [9.145, 13.823, 6.0], [0.203, 6.943, 11.323], [0.253, 13.044, 7.777], [6.925, 2.501, 6.819], [1.907, 9.174, 1.863], [12.567, 7.319, 9.035], [6.091, 3.397, 2.811], [9.018, 9.016, 10.604], [8.574, 13.069, 12.028], [11.176, 12.067, 14.038], [5.045, 14.224, 7.108], [5.059, 10.949, 11.348], [6.687, 8.221, 6.362], [5.231, 4.318, 11.383], [11.034, 2.804, 14.574], [5.661, 5.81, 5.547], [14.306, 3.396, 8.426]]}}, "structure_relaxed_by_dft": {"cubic_cell_side_angstrom": 14.785, "positions_angstrom": {"Sb": [[12.704, 2.524, 2.678], [3.985, 1.73, 3.989], [2.102, 6.857, 14.523], [14.007, 2.624, 13.607], [0.162, 12.568, 4.963], [6.109, 4.792, 9.055], [1.439, 1.805, 6.49], [9.988, 8.388, 3.019], [14.101, 10.304, 8.567], [9.182, 0.886, 8.118], [13.509, 7.296, 2.329], [3.687, 0.675, 9.641], [9.13, 4.426, 5.979], [2.722, 8.602, 6.741], [5.778, 5.238, 0.261], [10.226, 9.292, 6.997], [13.633, 11.765, 1.045], [6.78, 12.178, 5.808], [12.666, 14.36, 5.153], [3.598, 13.398, 13.11], [6.638, 7.446, 11.941], [5.547, 9.571, 8.614], [7.814, 1.061, 4.159], [7.039, 14.079, 9.456], [3.188, 12.037, 8.138], [11.165, 8.69, 13.115], [1.876, 4.262, 9.973], [6.409, 13.073, 0.631], [4.673, 1.745, 1.164], [10.455, 4.695, 9.766], [11.027, 12.345, 9.687], [1.242, 4.584, 2.373], [9.963, 12.66, 2.232], [2.822, 12.751, 2.131], [9.771, 5.595, 14.695], [14.091, 6.336, 7.269], [8.077, 10.979, 12.532], [0.195, 14.132, 11.186], [11.236, 1.074, 11.597], [6.073, 8.825, 3.812]], "Se": [[11.459, 6.088, 12.818], [12.674, 11.059, 3.28], [12.055, 14.776, 9.333], [9.135, 2.548, 10.511], [4.856, 7.056, 10.031], [1.778, 6.12, 8.023], [9.044, 8.199, 14.531], [9.035, 10.222, 4.859], [14.376, 5.775, 0.381], [5.903, 1.291, 10.763], [7.625, 11.211, 8.122], [9.887, 2.629, 4.194], [11.121, 5.893, 2.16], [1.565, 14.421, 3.774], [7.734, 7.0, 2.939], [14.219, 5.356, 4.04], [1.497, 7.646, 12.149], [5.199, 13.629, 2.896], [3.673, 2.687, 8.05], [13.567, 14.784, 13.309], [11.169, 3.771, 7.43], [2.184, 9.696, 9.136], [14.072, 9.426, 14.748], [2.433, 3.705, 4.845], [3.42, 11.016, 5.775], [12.816, 3.109, 11.239], [1.573, 12.116, 12.158], [13.667, 1.944, 5.399], [12.428, 14.681, 2.568], [2.346, 14.571, 0.311], [11.95, 11.357, 7.137], [0.343, 2.226, 1.701], [7.792, 11.166, 1.608], [8.354, 6.176, 9.083], [4.336, 11.387, 14.645], [3.571, 3.825, 14.762], [13.122, 11.544, 10.977]], "Te": [[3.639, 7.494, 3.51], [8.628, 0.334, 1.471], [2.103, 1.52, 11.905], [11.345, 7.322, 5.303], [5.057, 7.909, 14.305], [0.006, 8.811, 5.879], [9.187, 13.676, 5.783], [14.781, 5.621, 11.673], [0.632, 13.307, 7.736], [7.183, 2.586, 6.992], [1.417, 8.969, 1.559], [12.663, 7.873, 9.272], [6.135, 3.417, 3.12], [9.664, 9.462, 10.768], [8.823, 13.617, 11.818], [11.132, 12.156, 14.473], [5.149, 14.285, 6.846], [5.541, 10.56, 11.337], [6.904, 7.814, 6.429], [6.935, 4.657, 12.525], [11.416, 2.657, 14.757], [5.206, 5.652, 6.452], [14.632, 2.912, 8.542]]}}, "structure_as_vasp_had_left_it": {"cubic_cell_side_angstrom": 14.795, "positions_angstrom": {"Sb": [[12.812, 2.446, 2.975], [4.028, 1.768, 4.105], [2.371, 6.656, 0.166], [13.971, 2.808, 13.71], [0.384, 12.408, 4.936], [6.154, 4.837, 9.105], [1.489, 1.703, 6.703], [9.984, 8.489, 2.818], [13.867, 10.221, 8.577], [9.214, 0.964, 8.116], [13.78, 7.827, 2.108], [3.663, 0.673, 9.815], [9.079, 4.555, 5.975], [2.639, 8.516, 6.941], [5.972, 5.155, 0.108], [10.074, 9.206, 6.939], [13.588, 11.502, 0.941], [6.728, 12.279, 5.763], [12.693, 13.951, 4.93], [3.551, 13.395, 13.197], [6.714, 7.563, 11.919], [5.499, 9.715, 8.62], [7.855, 1.199, 4.128], [7.03, 14.138, 9.429], [3.054, 11.967, 8.292], [11.141, 8.837, 12.97], [1.705, 4.352, 10.047], [6.454, 13.161, 0.581], [4.634, 1.788, 1.219], [10.502, 4.73, 9.673], [10.887, 12.411, 9.726], [1.087, 4.522, 2.604], [10.045, 12.734, 2.147], [2.94, 12.775, 2.231], [9.886, 5.7, 14.593], [13.934, 6.229, 7.125], [8.036, 11.044, 12.55], [0.231, 14.302, 11.273], [11.247, 1.199, 11.671], [6.236, 8.853, 3.749]], "Se": [[11.439, 6.236, 12.611], [12.639, 10.445, 3.071], [12.007, 0.038, 9.418], [9.127, 2.585, 10.415], [4.924, 7.092, 10.025], [1.633, 5.992, 7.92], [9.032, 8.295, 14.414], [8.844, 10.238, 4.817], [14.628, 5.781, 0.457], [5.92, 1.313, 10.834], [7.573, 11.306, 8.085], [9.822, 2.894, 4.033], [11.394, 6.288, 1.886], [1.71, 14.41, 3.937], [7.766, 6.953, 2.838], [13.878, 4.935, 4.103], [2.158, 7.233, 12.436], [5.311, 13.786, 2.87], [3.602, 2.679, 8.213], [13.536, 0.148, 13.34], [11.159, 3.779, 7.317], [2.06, 9.641, 9.28], [13.984, 9.134, 14.635], [2.395, 3.591, 5.056], [3.415, 10.961, 5.941], [12.806, 3.253, 11.296], [1.468, 12.186, 12.241], [13.601, 1.521, 5.469], [12.592, 14.461, 2.383], [2.309, 14.54, 0.41], [11.822, 11.242, 7.097], [0.329, 2.163, 1.748], [7.817, 11.245, 1.557], [8.396, 6.2, 8.923], [4.377, 11.409, 14.712], [3.732, 3.811, 14.533], [13.007, 11.512, 10.927]], "Te": [[3.598, 7.486, 3.726], [8.727, 0.366, 1.422], [2.108, 1.571, 12.073], [11.274, 7.385, 5.147], [5.211, 7.872, 14.356], [14.784, 8.714, 5.862], [9.149, 13.774, 5.668], [0.038, 5.998, 11.701], [0.424, 13.121, 7.666], [7.172, 2.615, 6.952], [1.992, 8.981, 1.941], [12.375, 7.724, 9.119], [6.038, 3.555, 3.101], [9.513, 9.547, 10.662], [8.89, 13.654, 11.824], [11.152, 12.159, 14.36], [5.088, 14.32, 6.989], [5.475, 10.628, 11.37], [6.82, 7.867, 6.389], [7.155, 4.742, 12.354], [11.415, 2.819, 0.061], [5.142, 5.675, 6.465], [14.54, 2.829, 8.649]]}}, "notes_on_the_results": {"why_null": "Values of youngs_modulus_gpa, bulk_modulus_gpa and shear_modulus_gpa that aren't known to be sound are left out."}, "run_times": ["melt and quench on a learned NEP in LAMMPS, and an anneal on PET-MAD-S 1.6, 6 runs (100 atoms): 1,340 to 1,721 s each on 4 vCPUs (AMD EPYC).", "r²SCAN+rVV10 relaxation in our DFT code, 6 runs (100 atoms): 85 to 462 s each on 8 vCPUs (AMD EPYC, Intel Xeon).", "r²SCAN optical spectrum and HSE06 levels in our DFT code, 6 runs (100 atoms): 125 to 226 s each on 16 vCPUs (AMD EPYC, Intel Xeon)."]}